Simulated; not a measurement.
{"formula": "In7Br9", "space_group": "Pa-3", "property": "electric field gradients and quadrupole couplings", "method": {"name": "r²SCAN+rVV10", "program": "dft", "known_error": "In our tests on 74 crystals, 83 quadrupole couplings of various elements lay typically 10% from the measured ones, and within 25% four times in five, though small ones can be far off."}, "notes": ["The gradients are for atoms at rest. Vzz is the tensor's principal value of largest size. A coupling is the size of eQVzz/h, for the isotope's tabulated quadrupole moment Q (Stone, IAEA, INDC(NDS)-0833, 2021). A site's number counts its element's sites in the structure's order.", "Spin–orbit coupling is left out, which can move the gradients at and beside In. In our tests it moved some heavy elements' by next to nothing, and Bi's in Bi₂Se₃ by over half.", "The remaining notes are on the crystal's structure and ground state.", "The gap of a halide in r²SCAN+rVV10 is typically 25 to 35% too narrow, by our tests."], "structure": {"cell": {"a": 12.559}, "sites": [["In", "4a", 0, 0, 0], ["In", "24d", 0.0699, 0.1746, 0.6822], ["Br", "4b", 0.5, 0.5, 0.5], ["Br", "8c", 0.3295, 0.3295, 0.3295], ["Br", "24d", 0.0475, 0.5531, 0.2978]], "relaxed_in": "r²SCAN+rVV10", "starting_structure": "a calculated one from the Materials Project"}, "values": {"sites": {"In1": {"Vzz_1e21_V_per_m2": 1.05, "asymmetry": 0.0, "isotope": "115In", "quadrupole_coupling_size_MHz": 19.6, "highest_NQR_line_MHz": 3.26}, "In2": {"Vzz_1e21_V_per_m2": -4.81, "asymmetry": 0.55, "isotope": "115In", "quadrupole_coupling_size_MHz": 89.7, "highest_NQR_line_MHz": 14.6}, "Br1": {"Vzz_1e21_V_per_m2": -0.77, "asymmetry": 0.0, "Vzz_axis": "along ⟨111⟩", "isotope": "79Br", "quadrupole_coupling_size_MHz": 5.73, "highest_NQR_line_MHz": 2.86}, "Br2": {"Vzz_1e21_V_per_m2": -2.53, "asymmetry": 0.0, "Vzz_axis": "along ⟨111⟩", "isotope": "79Br", "quadrupole_coupling_size_MHz": 18.9, "highest_NQR_line_MHz": 9.45}, "Br3": {"Vzz_1e21_V_per_m2": 20.6, "asymmetry": 0.14, "Vzz_axis": "towards a neighbouring In", "isotope": "79Br", "quadrupole_coupling_size_MHz": 154, "highest_NQR_line_MHz": 77.2}}}, "ground_state": {"method": "r²SCAN+rVV10", "program": "dft", "energy_above_hull_meV_per_atom": 0, "magnetic_order": "none"}, "notes_on_the_results": {"notes": ["By Löwdin's projections, Br1's p orbital along the axis of Vzz holds 1.78 electrons, and the two across it 1.79 each on average; Br2's p orbital along the axis of Vzz holds 1.79 electrons, and the two across it 1.77 each on average; Br3's p orbital along the axis of Vzz holds 1.65 electrons, and the two across it 1.83 each on average. These counts move charge from anions to cations, so they compare only between sites with like neighbours, and to about 0.03 electron. In our tests an imbalance of under 0.2 electron followed the gradient poorly."]}, "run_times": {"this_property": ["r²SCAN+rVV10 single point with electric field gradients (64 atoms, 3×3×3 k-mesh): 20 s on 16 vCPUs (AMD EPYC).", "r²SCAN+rVV10 single point (64 atoms, 3×3×3 k-mesh): 1.9 min on 16 vCPUs (Intel Xeon).", "Together these used 35 vCPU-minutes."]}}